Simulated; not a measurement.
{"formula": "Mn3Zn", "space_group": "P4/mmm", "property": "magnetocrystalline anisotropy and orbital moments", "method": {"name": "r²SCAN with spin–orbit coupling, in the projected form, by second variation, summed by tetrahedra", "program": "dft", "known_error": "On 20 ferromagnetic metals in our tests, given their measured structures and orders, it had the measured easy direction for 16 and the anisotropy constant within a factor of two for 10, but another order can reverse its sign. r²SCAN has no unique form for spins that can tilt. On 60 random magnets with small cells, in the DFT code but with smearing, older PAW data and coarser k-meshes, the spin–orbit part in its multicollinear form, which we trust less, differed from the projected form's by a median of 21%, and had the other sign for 6. In the projected form, second variation came within 10% of self-consistent runs for 56 of the 58 of those that had both."}, "notes": ["The anisotropy is for 0 K, and includes the dipolar energy. We haven't tested the orbital moments against measurements.", "The remaining notes are on the crystal's structure and ground state.", "A non-collinear magnetic order, of which none was calculated, may be lower.", "r²SCAN can give a metal moments that are too large, or that the real one lacks, and can choose the wrong order.", "r²SCAN's large moments on Mn made several metals' volumes over 5% too large in our tests."], "caution": "The crystal's structure or ground state is in some doubt; see the notes after the results.", "structure": {"cell": {"a": 3.094, "c": 6.058}, "sites": [["Mn", "1a", 0, 0, 0], ["Mn", "2h", 0.5, 0.5, 0.2509], ["Zn", "1b", 0, 0, 0.5]], "relaxed_in": "r²SCAN", "starting_structure": "a calculated one from the Alexandria database"}, "values": {"anisotropy_constant_MJ_per_m3": -0.048, "anisotropy_energy_meV_per_magnetic_atom": -0.0058, "easy_plane_at_right_angles_to": "c", "direction_is_clear_of_the_k_point_error": true, "field_that_turns_it_out_of_the_plane_T": 0.16, "spin_magnetisation_T": 0.75, "orbital_moments_μB": {"spins along c": {"Mn1": 0.007, "Mn2": 0.007, "Zn": -0.003}, "spins along a": {"Mn1": 0.007, "Mn2": 0.007, "Zn": -0.002}}}, "ground_state": {"method": "r²SCAN", "program": "dft", "energy_above_hull_meV_per_atom": null, "magnetic_order": "ferrimagnetic"}, "notes_on_the_results": {"notes": ["In the calculated order, spins are opposed in all of the Mn1–Mn2 pairs at 2.66 Å and in none of the Mn2–Mn2 pairs at 3.02 Å. An element's sites are numbered as they come in the structure. The real crystal's pattern can be another.", "Spin–orbit coupling is added to the collinear state by second variation. In r²SCAN the spin moments within atomic spheres are Mn1 −3.80, Mn2 3.79, Zn −0.08 μB.", "The spins lie in the plane at right angles to c. Along c they cost 0.0058 meV per magnetic atom more, so K = −0.048 MJ/m³, to within about 0.017 from the k-points and how they are summed.", "In meV per magnetic atom, the energy along a less that along c is made of +0.0168 from spin–orbit coupling in second variation with smearing, +0.0006 from removing the smearing and −0.0232 from the dipolar fields between the atoms (without a sample's shape). Half the change in each element's spin–orbit energy is Mn +0.0151, Zn +0.0017. That splits what two elements cause together equally between them, and would add up to the first part if second order were exact.", "Orbital moments are means over a site's atoms, projected on orthogonalised (Löwdin) atomic orbitals, in second variation, and positive where parallel to the atom's spin.", "As a magnet it has no easy axis, and so no magnetic hardness.", "The dipolar part is summed over the spin density of the run without spin–orbit coupling. It leaves out each atom's field on itself, taking an atom to be all the points that lie nearest to it. With touching spheres as the atoms, it would be −0.0227 meV per magnetic atom, in place of −0.0232.", "In its projected form, r²SCAN sees the spin density only along the direction that is being tested, so a tilt of the spins away from that direction has no exchange field.", "The finest k-mesh has 6,912 points. The directions' energies are summed on it by tetrahedra, which have no smearing but converge more slowly with the k-mesh. The density, the spin and orbital moments and the elements' shares have a Gaussian smearing of 0.1 eV. The PAW data and the cutoff, of 528 eV, are the defaults of the DFT code.", "The remaining notes are on the crystal's structure and ground state.", "The crystal's relaxation moved far from the starting structure.", "The crystal's relaxation began in space group Pmmm with 4 atoms in the primitive cell, and ended within 0.03 Å of the higher symmetry of space group P4/mmm.", "The energy above the hull isn't given."]}, "run_times": {"this_property": ["r²SCAN single point (4 atoms, 864 k-points, spin-polarised): 21 s on 4 vCPUs (Intel Xeon).", "NumPy and SciPy, dipolar sum over the spin density: 2 s on 4 vCPUs (Intel Xeon).", "r²SCAN single point with force-theorem magnetic anisotropy, continued from the converged state (4 atoms, 864 k-points, 6,912-point k-mesh for the non-self-consistent bands, spin-polarised): 3.0 min on 4 vCPUs (Intel Xeon).", "Together these used 14 vCPU-minutes."]}}